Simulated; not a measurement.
{"formula": "CrP4", "space_group": "C2/c", "property": "the elastic constants, and the bulk, shear and Young's moduli, in a hybrid", "method": {"name": "small strains in a hybrid, starting from the crystal as relaxed in HSEsol", "program": "dft", "run_in": "HSEsol", "as_run": ["The DFT code strained the relaxed crystal in HSEsol. Its stresses aren't corrected for its coarse k-mesh, since we make no such correction for a magnetic insulator."], "by_quantity": ["bulk modulus: HSEsol, Hill's mean"], "in_general": "The crystal is strained slightly along each independent direction, in the hybrid that relaxed it and its own magnetic order. Each cell's atoms are relaxed on a coarse k-mesh, and r²SCAN's change of stress on a fine one corrects for that, except in a magnetic or correlated insulator, or where a strain nearly closes r²SCAN's gap. The moduli are Hill's means at 0 K. The DFT code relaxes the crystal and each strained cell's atoms, and gives the stresses. Our own scripts combine them and fit the constants."}, "notes": ["The DFT code strained the relaxed crystal in HSEsol. Its stresses aren't corrected for its coarse k-mesh, since we make no such correction for a magnetic insulator."], "caution": "Some of these results are doubtful; see the notes after them.", "values": {"bulk_modulus_in_GPa": 104, "shear_modulus_in_GPa": 82, "Young's_modulus_in_GPa": 195}, "structure": {"cell": {"a": 5.136, "b": 10.774, "c": 5.886, "beta": 111.3}, "sites": [["Cr", "4e", 0, 0.0712, 0.25], ["P", "8f", 0.2273, 0.272, 0.8117], ["P", "8f", 0.2277, 0.4165, 0.3182]], "relaxed_in": "HSEsol", "starting_structure": "a calculated one from the Materials Project"}, "notes_on_the_results": {"notes": ["Elastic constants in GPa (atoms relaxed under strains of about 1%, x along a and y in the plane of a and b): C₁₁ = 318, C₁₂ = 77.0, C₁₃ = 27.1, C₂₂ = 271, C₂₃ = −3.8, C₃₃ = 217, C₄₄ = 30.7, C₅₅ = 73.1, C₆₆ = 152, C₁₅ = 18.0, C₂₅ = 5.2, C₃₅ = 43.0, C₄₆ = 15.2.", "A polycrystal, by Hill's mean: bulk modulus 104 GPa, shear modulus 82.4 GPa, Young's modulus 195 GPa, Poisson's ratio 0.19. The crystal is so anisotropic that the mean is only a rough guide, since Reuss's and Voigt's bounds put the shear modulus between 66.6 and 98.2 GPa."]}, "run_times": {"this_calculation": ["HSEsol relaxation in a fixed cell for the elastic constants, 9 runs (20 atoms, 24 k-points, spin-polarised): from 7.3 min (3 steps) to 18 min (6 steps) on 16 vCPUs, summing to 2.1 h."]}}